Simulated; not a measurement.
{"reaction": "NbCl5(OMe2) → NbCl5 + Me2O", "what": "Loss of OMe2 from pentachloro(dimethyl ether)niobium as a neutral molecule, in the gas", "ligands": {"OMe2": "dimethyl ether"}, "about": "Each species is calculated as one uncharged molecule in vacuum, in its lowest form found, whatever its form in a real solid, liquid or vapour. Molecules are chosen to fill series, and some have never been made.", "series": ["Loss of OMe2 from MCl5(OMe2) as a neutral molecule, in the gas", "Loss of L from NbCl5L as a neutral molecule, in the gas"], "method": {"program": "The DFT code, in Gaussian basis sets, with all electrons and scalar relativity (X2C).", "structures": "Shapes, conformers and spins were searched with the learned potential OrbMol-v2. The lowest few of each spin were then relaxed in PBE0-D3(BJ), which also gave the harmonic vibrations. That used x2c-TZVPPall on C and H, and the energies' basis on other atoms.", "energies": "Single points on those structures, each with a search for lower electronic states, in x2c-TZVPPall (quadruple zeta from K on) with added diffuse functions, and with no counterpoise correction. Open shells are unrestricted, and so is a singlet where that lowers it. Each species has the spin that is lowest in ωB97M-V, which is the main method. ωB97M(2) is a double hybrid.", "CCSD(T)": "On restricted Hartree–Fock orbitals, in x2c-TZVPPall, plus MP2's change on going to x2c-QZVPPall with added diffuse functions. Hf to Hg instead have cc-pwCVTZ-PP and cc-pwCVQZ-PP, with core potentials. The valence is correlated, with any shells just under it, and the rest is frozen. It isn't extrapolated to a complete basis.", "thermal_terms": "An ideal gas at 1 bar, of rigid rotors with PBE0-D3(BJ)'s unscaled harmonic vibrations. The entropy of modes under about 100 cm⁻¹ is damped by Grimme's formula. Only one conformer counts, so entropies and free energies of floppy molecules are rough. All the methods share these terms, and the spin–orbit shift.", "charges_and_bond_orders": "Intrinsic charges and spin populations come from the DFT code's own form of intrinsic atomic orbitals, and bond orders are Wiberg–Mayer indices in similar orbitals.", "spin_orbit_coupling": "Its shift is that of self-consistent two-component PBE0, in a triple-zeta basis with spin–orbit core potentials on heavy atoms. A light degenerate radical has its first-order lowering instead, and a free F, Cl or Br atom has its hydride's shift plus that lowering (an atom's from the DFT code's built-in PBE atom)."}, "check_against_measurements": "This reaction counts as unchecked, as the check had too few cases like it. On 25 measured binding enthalpies of neutral ligands (mostly CO on transition metals, and amines and ethers on group 13), ωB97M-V is off by a mean of 13 kJ/mol (12%), and misses the marks that were set beforehand.", "check_of_the_search": "Of 139 random reactions that were searched again, with 2.5 times the effort and other random starts, 0 of 263 species and 2 of 32 saddles came out over 4 kJ/mol lower. The largest fall in a barrier was 41 kJ/mol (13%). The reaction enthalpies moved by a mean of 0.1 kJ/mol (0.04%). That leaves out 1 whose repeat hadn't ended.", "products_less_reactants": {"enthalpy_at_298_K_kJ_per_mol": {"ωB97M-V": 76.6, "PBE0-D3(BJ)": 66.0, "r²SCAN-D4": 68.5, "ωB97M(2)": 79.8, "CCSD(T)": 79.3}, "agreement": "The 5 values agree on its sign. They span 14 kJ/mol, or 18% of ωB97M-V's.", "its_parts_kJ_per_mol": {"ωB97M-V electronic energy": 84.3, "spin–orbit shift": -0.1, "PBE0-D3(BJ) zero-point energy": -7.4, "heating to 298 K": -0.2}, "PBE0-D3(BJ)_entropy_at_298_K_J_per_mol_K": 155, "ωB97M-V_Gibbs_energy_at_1_bar_kJ_per_mol": {"298 K": 30, "500 K": -2, "700 K": -32}, "D3(BJ)_dispersion's_part_of_PBE0's_value_kJ_per_mol": 22.9}, "the_broken_bond_in_PBE0-D3(BJ)": {"ligand": "OMe2", "distances_Å": {"Nb–O": 2.317}, "bond_order": 0.26, "relaxed_force_constant_N_per_m": 63, "ligand's_intrinsic_charge_e": 0.16, "ligand's_Bader_charge_e": 0.06, "electronic_energy_to_part_the_unrelaxed_fragments_kJ_per_mol": 115, "their_relaxation_afterwards_kJ_per_mol": {"the rest": -36, "the ligand": -4}}, "ceilings_on_the_rate": {"method": "A rough ceiling, as no path was searched: the equilibrium constant, times the rate at which the two products would rejoin if every collision of hard spheres 5 Å across did so, and at most kT/h. A barrier to rejoining, a change of spin or the need to line up makes the real rate lower, perhaps by powers of ten. It's the forward rate alone, in the high-pressure limit, so a small molecule at a reactor's pressure can be far slower, and a surface far faster. The rates aren't checked against measurements, and an error of 10 kJ/mol changes one 8-fold at 300 °C. The methods share their entropies, whose error can be tenfold too, and isn't in the spread.", "200 °C": {"log10_of_the_rate_per_s": {"ωB97M-V": 9.5, "PBE0-D3(BJ)": 10.7, "r²SCAN-D4": 10.4, "ωB97M(2)": 9.1, "CCSD(T)": 9.2}, "spread_across_methods_in_powers_of_ten": 1.5, "in_ωB97M-V": {"set_by": "the products' parting", "ΔH_kJ_per_mol": 74, "log10_of_the_prefactor_of_exp(−ΔH/RT)_per_s": 17.6}}, "300 °C": {"log10_of_the_rate_per_s": {"ωB97M-V": 10.9, "PBE0-D3(BJ)": 11.9, "r²SCAN-D4": 11.7, "ωB97M(2)": 10.6, "CCSD(T)": 10.7}, "spread_across_methods_in_powers_of_ten": 1.3, "in_ωB97M-V": {"set_by": "the products' parting", "ΔH_kJ_per_mol": 72, "log10_of_the_prefactor_of_exp(−ΔH/RT)_per_s": 17.5}}, "400 °C": {"log10_of_the_rate_per_s": {"ωB97M-V": 11.9, "PBE0-D3(BJ)": 12.7, "r²SCAN-D4": 12.5, "ωB97M(2)": 11.6, "CCSD(T)": 11.7}, "spread_across_methods_in_powers_of_ten": 1.1, "in_ωB97M-V": {"set_by": "the products' parting", "ΔH_kJ_per_mol": 71, "log10_of_the_prefactor_of_exp(−ΔH/RT)_per_s": 17.4}}}, "species": [{"species": "NbCl5(OMe2)", "name": "pentachloro(dimethyl ether)niobium", "formula": "C2H6Cl5NbO", "spin": "singlet", "starts_relaxed": {"by the learned potential": 40, "by DFT, until clearly higher": 1}, "in_PBE0-D3(BJ)": {"bonds_to_the_centre": [{"ligand": "Cl", "count": 4, "distances_Å": {"Nb–Cl": 2.322}, "bond_order": 0.92, "relaxed_force_constant_N_per_m": 199, "ligand's_intrinsic_charge_e": -0.31}, {"ligand": "Cl", "count": 1, "distances_Å": {"Nb–Cl": 2.25}, "bond_order": 1.12, "relaxed_force_constant_N_per_m": 268, "ligand's_intrinsic_charge_e": -0.2}, {"ligand": "OMe2", "count": 1, "distances_Å": {"Nb–O": 2.317}, "bond_order": 0.26, "relaxed_force_constant_N_per_m": 63, "ligand's_intrinsic_charge_e": 0.16}], "angles_degrees": {"Cl–Nb–Cl": [88, 89, 90, 97, 166], "Cl–Nb–O": [82, 84, 179]}, "centre's_charge_e": {"intrinsic": 1.32, "Bader": 2.52}, "dipole_moment_D": 4.32, "highest_filled_level_eV": -8.43, "orbital_gap_eV": 4.58, "zero_point_energy_kJ_per_mol": 234.7, "entropy_at_298_K_J_per_mol_K": 502, "strongest_harmonic_infrared_bands_[cm⁻¹,km/mol]": [[389, 442], [422, 137], [938, 118], [1100, 61], [3053, 59]], "atoms_Å": "Nb 0.000 0.000 0.000; Cl -1.934 -0.928 0.890; Cl 1.623 0.967 -1.358; Cl 0.612 -2.091 -0.804; Cl -0.902 2.120 0.323; Cl 1.226 -0.063 1.886; C -2.549 0.663 -2.012; O -1.274 0.028 -1.934; C -0.718 -0.178 -3.231; H -3.186 0.088 -2.686; H -2.433 1.685 -2.379; H -2.980 0.674 -1.017; H 0.185 -0.769 -3.120; H -0.479 0.783 -3.690; H -1.443 -0.719 -3.841"}}, {"species": "NbCl5", "name": "niobium pentachloride", "formula": "Cl5Nb", "spin": "singlet", "starts_relaxed": {"by the learned potential": 16, "by DFT, until clearly higher": 3}, "in_PBE0-D3(BJ)": {"bonds_to_the_centre": [{"ligand": "Cl", "count": 3, "distances_Å": {"Nb–Cl": 2.263}, "bond_order": 1.06, "relaxed_force_constant_N_per_m": 229, "ligand's_intrinsic_charge_e": -0.23}, {"ligand": "Cl", "count": 2, "distances_Å": {"Nb–Cl": 2.312}, "bond_order": 0.95, "relaxed_force_constant_N_per_m": 216, "ligand's_intrinsic_charge_e": -0.3}], "angles_degrees": {"Cl–Nb–Cl": [90, 120, 180]}, "centre's_charge_e": {"intrinsic": 1.28, "Bader": 2.43}, "dipole_moment_D": 0.0, "highest_filled_level_eV": -9.15, "orbital_gap_eV": 4.86, "zero_point_energy_kJ_per_mol": 17.7, "entropy_at_298_K_J_per_mol_K": 394, "strongest_harmonic_infrared_bands_[cm⁻¹,km/mol]": [[146, 7], [176, 6], [404, 246], [438, 264]], "atoms_Å": "Nb 0.000 0.000 0.000; Cl -1.418 -1.744 0.259; Cl -1.399 1.328 1.274; Cl 1.399 -1.327 -1.276; Cl -0.253 1.413 -1.749; Cl 1.671 0.332 1.489"}}, {"species": "Me2O", "name": "dimethyl ether", "formula": "C2H6O", "smiles": "COC", "spin": "singlet"}], "run_times": ["search over shapes, conformers and spins, with the learned potential OrbMol-v2, 3 runs (6 to 15 atoms): 13 to 120 s each on 4 vCPUs (AMD EPYC).", "PBE0-D3(BJ) relaxations and vibrations, in the DFT code (15 atoms): 501 s on 8 vCPUs (AMD EPYC).", "single points in four functionals, with PBE0's charges and bond orders, in the DFT code (15 atoms): 370 s on 8 vCPUs (Intel Xeon).", "PBE0-D3(BJ) relaxations and vibrations, in the DFT code, 2 runs (6 to 9 atoms): 11 to 376 s each on 4 vCPUs (AMD EPYC).", "single points in four functionals, with PBE0's charges and bond orders, in the DFT code, 2 runs (6 to 9 atoms): 22 to 69 s each on 4 vCPUs (AMD EPYC).", "PBE0 single points without and with spin–orbit coupling, in the DFT code (15 atoms): 53 s on 8 vCPUs (AMD EPYC).", "CCSD(T) in a triple-zeta basis, and MP2 in a quadruple-zeta one, in the DFT code (15 atoms): 441 s on 32 vCPUs (AMD EPYC).", "PBE0 single points without and with spin–orbit coupling, in the DFT code, 2 runs (6 to 9 atoms): 4 to 12 s each on 4 vCPUs (AMD EPYC).", "CCSD(T) in a triple-zeta basis, and MP2 in a quadruple-zeta one, in the DFT code (6 atoms): 39 s on 16 vCPUs (AMD EPYC).", "CCSD(T) in a triple-zeta basis, and MP2 in a quadruple-zeta one, in the DFT code (9 atoms): 9 s on 8 vCPUs (AMD EPYC).", "PBE0-D3(BJ) single points of the two unrelaxed fragments, in the DFT code (6 atoms): 17 s on 4 vCPUs (AMD EPYC)."]}